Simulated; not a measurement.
{"material": "amorphous Ga₀.₉Y₀.₁O₁.₂₉N₀.₁₄ on GaN", "family": "amorphous insulators on GaN and silicon carbide", "design": {"channel": "GaN", "host": "Ga", "guest": "Y", "share": 0.1, "nitrogen": 0.1}, "what": "one periodic stack of amorphous Ga₀.₉Y₀.₁O₁.₂₉N₀.₁₄ and GaN(0001), with two interfaces", "formula": "Ga167Y5H18N128O75", "method": "Quenched from the melt with the learned potential PET-MAD, and partly relaxed in r²SCAN with the channel's inner planes held. The barriers use this stack's line-up, HSE06 edges for the channel, and dielectric-dependent PBE0 edges for the vibrating glass. The channel is two mirrored halves, whose backs are capped with hydrogen and face each other across a gap.", "check_against_measurements": {"summary": "Barriers for holes were compared with 18 photoemission values from three groups, mostly of simple oxides on GaN. A change of insulator within one group's values was 0.63 eV off, against 1.03 eV for predicting no change, but among the metal oxides alone it was hardly better than predicting no change. Barriers for electrons failed the same check (1.6 eV off, no better than no change), and oxynitrides, the interface's own dipole and the other properties are unchecked.", "properties": {"barrier for holes": {"bar": "missed, with an error in a change of 0.63 eV, where 0.5 was allowed and predicting no change gives 1.03", "least_change_taken_as_resolved": "0.65 eV"}}, "failed": {"barrier for electrons": "an error in a change of 1.63 eV, against a bar of 0.50 and 1.60 for predicting no change"}}, "known_limit": "Against 12 measured cases on GaN and SiC, ten of this method's conduction edges were within about 0.8 eV, as often high as low. MgO's was about 3 eV too low, and that of an oxide of Al and Ti 1.5 eV too high. So a change in the barrier for electrons between insulators was no better than predicting none.", "caveats": ["By our own rule, a cell is partly crystallised if its cations' strongest Bragg peak is over half a perfect crystal's. Glassy ones have 0.15 to 0.4 of it, and some lie between.", "The hybrid's gaps of these glasses can miss those of real films by about 2 eV either way. Silica's is 9.9 eV against a measured 8.9 (Afanas'ev and Stesmans, 2000), and MgO's barriers on GaN are 2.3 eV for holes and 0.1 for electrons, against a measured 1.2 and 2.8 (Supardan and colleagues, 2019)."], "against_photoemission": "This very pair wasn't compared. In the check's Ga₂O₃ on GaN, the insulator's conduction edge over the channel's valence edge is 0.38 eV below one group's measured value, and the barrier for holes is within 0.1 eV of one group's measured value. Nitrogen moves the valence edge, and this design may miss by another amount.", "quench_ps": 14.1, "partly_crystallised": false, "strongest_bragg_peak_of_the_cations": 0.253, "barriers_ev": {"electrons": 0.191, "holes": 1.106}, "r2scan_gap_at_one_k_point_ev": 1.932, "largest_force_left_ev_angstrom": 0.196, "structure_from_learned_potential": {"lattice_angstrom": [[9.567, 5.524, 0.0], [-9.567, 5.524, 0.0], [0.0, 0.0, 46.325]], "sites_fractional": [["Ga", 0.0014, 0.5009, 0.6069], ["Ga", 0.1692, 0.837, 0.6055], ["Ga", 0.9983, 0.9987, 0.6034], ["Ga", 0.1638, 0.3293, 0.6063], ["Ga", 0.3374, 0.6709, 0.6053], ["Ga", 0.3357, 0.1656, 0.6054], ["Ga", 0.5026, 0.5003, 0.6043], ["Ga", 0.6688, 0.8332, 0.6054], ["Ga", 0.5011, 0.9987, 0.6047], ["Ga", 0.6701, 0.3334, 0.6058], ["Ga", 0.8342, 0.6662, 0.6035], ["Ga", 0.8359, 0.167, 0.6063], ["N", 0.1676, 0.6679, 0.5925], ["N", 0.3363, 0.0013, 0.591], ["N", 0.1682, 0.1663, 0.592], ["N", 0.332, 0.4987, 0.593], ["N", 0.5031, 0.8335, 0.5912], ["N", 0.5022, 0.3328, 0.5918], ["N", 0.6676, 0.666, 0.5906], ["N", 0.8329, 0.0005, 0.5911], ["N", 0.6684, 0.1665, 0.5919], ["N", 0.8356, 0.4992, 0.5916], ["N", 0.0021, 0.8339, 0.5912], ["N", 0.0011, 0.3349, 0.5921], ["Ga", 0.1664, 0.6666, 0.5501], ["Ga", 0.3339, 0.0003, 0.5493], ["Ga", 0.1673, 0.1671, 0.5496], ["Ga", 0.3328, 0.4997, 0.5501], ["Ga", 0.5006, 0.8334, 0.5494], ["Ga", 0.5005, 0.333, 0.5496], ["Ga", 0.6668, 0.6668, 0.549], ["Ga", 0.8327, 0.0003, 0.5494], ["Ga", 0.6671, 0.1667, 0.5498], ["Ga", 0.8338, 0.4994, 0.5496], ["Ga", 0.0007, 0.8334, 0.5492], ["Ga", 0.9998, 0.3336, 0.55], ["N", 0.0, 0.5, 0.5358], ["N", 0.1667, 0.8333, 0.5358], ["N", 0.0, 0.0, 0.5358], ["N", 0.1667, 0.3333, 0.5358], ["N", 0.3333, 0.6667, 0.5358], ["N", 0.3333, 0.1667, 0.5358], ["N", 0.5, 0.5, 0.5358], ["N", 0.6667, 0.8333, 0.5358], ["N", 0.5, 0.0, 0.5358], ["N", 0.6667, 0.3333, 0.5358], ["N", 0.8333, 0.6667, 0.5358], ["N", 0.8333, 0.1667, 0.5358], ["Ga", 0.0, 0.5, 0.4935], ["Ga", 0.1667, 0.8333, 0.4935], ["Ga", 0.0, 0.0, 0.4935], ["Ga", 0.1667, 0.3333, 0.4935], ["Ga", 0.3333, 0.6667, 0.4935], ["Ga", 0.3333, 0.1667, 0.4935], ["Ga", 0.5, 0.5, 0.4935], ["Ga", 0.6667, 0.8333, 0.4935], ["Ga", 0.5, 0.0, 0.4935], ["Ga", 0.6667, 0.3333, 0.4935], ["Ga", 0.8333, 0.6667, 0.4935], ["Ga", 0.8333, 0.1667, 0.4935], ["N", 0.1667, 0.6667, 0.4797], ["N", 0.3333, 1.0, 0.4797], ["N", 0.1667, 0.1667, 0.4797], ["N", 0.3333, 0.5, 0.4797], ["N", 0.5, 0.8333, 0.4797], ["N", 0.5, 0.3333, 0.4797], ["N", 0.6667, 0.6667, 0.4797], ["N", 0.8333, 1.0, 0.4797], ["N", 0.6667, 0.1667, 0.4797], ["N", 0.8333, 0.5, 0.4797], ["N", 0.0, 0.8333, 0.4797], ["N", 1.0, 0.3333, 0.4797], ["Ga", 0.1667, 0.6667, 0.4375], ["Ga", 0.3333, 1.0, 0.4375], ["Ga", 0.1667, 0.1667, 0.4375], ["Ga", 0.3333, 0.5, 0.4375], ["Ga", 0.5, 0.8333, 0.4375], ["Ga", 0.5, 0.3333, 0.4375], ["Ga", 0.6667, 0.6667, 0.4375], ["Ga", 0.8333, 1.0, 0.4375], ["Ga", 0.6667, 0.1667, 0.4375], ["Ga", 0.8333, 0.5, 0.4375], ["Ga", 0.0, 0.8333, 0.4375], ["Ga", 1.0, 0.3333, 0.4375], ["N", 0.0, 0.5, 0.4237], ["N", 0.1667, 0.8333, 0.4237], ["N", 0.0, 0.0, 0.4237], ["N", 0.1667, 0.3333, 0.4237], ["N", 0.3333, 0.6667, 0.4237], ["N", 0.3333, 0.1667, 0.4237], ["N", 0.5, 0.5, 0.4237], ["N", 0.6667, 0.8333, 0.4237], ["N", 0.5, 0.0, 0.4237], ["N", 0.6667, 0.3333, 0.4237], ["N", 0.8333, 0.6667, 0.4237], ["N", 0.8333, 0.1667, 0.4237], ["Ga", 0.0, 0.5, 0.3814], ["Ga", 0.1667, 0.8333, 0.3814], ["Ga", 0.0, 0.0, 0.3814], ["Ga", 0.1667, 0.3333, 0.3814], ["Ga", 0.3333, 0.6667, 0.3814], ["Ga", 0.3333, 0.1667, 0.3814], ["Ga", 0.5, 0.5, 0.3814], ["Ga", 0.6667, 0.8333, 0.3814], ["Ga", 0.5, 0.0, 0.3814], ["Ga", 0.6667, 0.3333, 0.3814], ["Ga", 0.8333, 0.6667, 0.3814], ["Ga", 0.8333, 0.1667, 0.3814], ["N", 0.1667, 0.6667, 0.3676], ["N", 0.3333, 1.0, 0.3676], ["N", 0.1667, 0.1667, 0.3676], ["N", 0.3333, 0.5, 0.3676], ["N", 0.5, 0.8333, 0.3676], ["N", 0.5, 0.3333, 0.3676], ["N", 0.6667, 0.6667, 0.3676], ["N", 0.8333, 1.0, 0.3676], ["N", 0.6667, 0.1667, 0.3676], ["N", 0.8333, 0.5, 0.3676], ["N", 0.0, 0.8333, 0.3676], ["N", 1.0, 0.3333, 0.3676], ["H", 0.3333, 1.0, 0.3456], ["H", 0.1667, 0.1667, 0.3456], ["H", 0.3333, 0.5, 0.3456], ["H", 0.5, 0.8333, 0.3456], ["H", 0.6667, 0.6667, 0.3456], ["H", 0.6667, 0.1667, 0.3456], ["H", 0.8333, 0.5, 0.3456], ["H", 0.0, 0.8333, 0.3456], ["H", 1.0, 0.3333, 0.3456], ["Ga", 0.9984, 0.5002, 0.9988], ["Ga", 0.1636, 0.8301, 0.0019], ["Ga", 0.999, 0.0023, 0.9975], ["Ga", 0.1634, 0.3297, 0.0005], ["Ga", 0.3331, 0.6609, 0.9987], ["Ga", 0.3316, 0.1635, 0.9992], ["Ga", 0.4956, 0.497, 0.0012], ["Ga", 0.6677, 0.8343, 0.0004], ["Ga", 0.5001, 0.9982, 0.0008], ["Ga", 0.6649, 0.3312, 0.0009], ["Ga", 0.8317, 0.6655, 0.0003], ["Ga", 0.8329, 0.1704, 0.0003], ["N", 0.1662, 0.6636, 0.0133], ["N", 0.3321, 0.998, 0.0137], ["N", 0.1653, 0.1628, 0.0133], ["N", 0.3301, 0.4955, 0.0147], ["N", 0.4999, 0.8313, 0.0136], ["N", 0.4971, 0.3297, 0.0139], ["N", 0.6651, 0.6664, 0.0133], ["N", 0.8336, 0.0006, 0.0133], ["N", 0.663, 0.1649, 0.0146], ["N", 0.832, 0.4994, 0.0139], ["N", 0.9972, 0.8351, 0.0133], ["N", 0.0007, 0.337, 0.0141], ["Ga", 0.1668, 0.6654, 0.0557], ["Ga", 0.3337, 0.0004, 0.0561], ["Ga", 0.1664, 0.1659, 0.0556], ["Ga", 0.3327, 0.4996, 0.0562], ["Ga", 0.4998, 0.8328, 0.0558], ["Ga", 0.4994, 0.3324, 0.056], ["Ga", 0.6665, 0.6668, 0.056], ["Ga", 0.834, 0.0003, 0.0557], ["Ga", 0.6663, 0.1663, 0.0564], ["Ga", 0.8336, 0.4999, 0.056], ["Ga", 0.9995, 0.8344, 0.0558], ["Ga", 0.0004, 0.3343, 0.056], ["N", 0.0, 0.5, 0.0699], ["N", 0.1667, 0.8333, 0.0699], ["N", 0.0, 0.0, 0.0699], ["N", 0.1667, 0.3333, 0.0699], ["N", 0.3333, 0.6667, 0.0699], ["N", 0.3333, 0.1667, 0.0699], ["N", 0.5, 0.5, 0.0699], ["N", 0.6667, 0.8333, 0.0699], ["N", 0.5, 0.0, 0.0699], ["N", 0.6667, 0.3333, 0.0699], ["N", 0.8333, 0.6667, 0.0699], ["N", 0.8333, 0.1667, 0.0699], ["Ga", 0.0, 0.5, 0.1121], ["Ga", 0.1667, 0.8333, 0.1121], ["Ga", 0.0, 0.0, 0.1121], ["Ga", 0.1667, 0.3333, 0.1121], ["Ga", 0.3333, 0.6667, 0.1121], ["Ga", 0.3333, 0.1667, 0.1121], ["Ga", 0.5, 0.5, 0.1121], ["Ga", 0.6667, 0.8333, 0.1121], ["Ga", 0.5, 0.0, 0.1121], ["Ga", 0.6667, 0.3333, 0.1121], ["Ga", 0.8333, 0.6667, 0.1121], ["Ga", 0.8333, 0.1667, 0.1121], ["N", 0.1667, 0.6667, 0.1259], ["N", 0.3333, 1.0, 0.1259], ["N", 0.1667, 0.1667, 0.1259], ["N", 0.3333, 0.5, 0.1259], ["N", 0.5, 0.8333, 0.1259], ["N", 0.5, 0.3333, 0.1259], ["N", 0.6667, 0.6667, 0.1259], ["N", 0.8333, 1.0, 0.1259], ["N", 0.6667, 0.1667, 0.1259], ["N", 0.8333, 0.5, 0.1259], ["N", 0.0, 0.8333, 0.1259], ["N", 1.0, 0.3333, 0.1259], ["Ga", 0.1667, 0.6667, 0.1682], ["Ga", 0.3333, 1.0, 0.1682], ["Ga", 0.1667, 0.1667, 0.1682], ["Ga", 0.3333, 0.5, 0.1682], ["Ga", 0.5, 0.8333, 0.1682], ["Ga", 0.5, 0.3333, 0.1682], ["Ga", 0.6667, 0.6667, 0.1682], ["Ga", 0.8333, 1.0, 0.1682], ["Ga", 0.6667, 0.1667, 0.1682], ["Ga", 0.8333, 0.5, 0.1682], ["Ga", 0.0, 0.8333, 0.1682], ["Ga", 1.0, 0.3333, 0.1682], ["N", 0.0, 0.5, 0.182], ["N", 0.1667, 0.8333, 0.182], ["N", 0.0, 0.0, 0.182], ["N", 0.1667, 0.3333, 0.182], ["N", 0.3333, 0.6667, 0.182], ["N", 0.3333, 0.1667, 0.182], ["N", 0.5, 0.5, 0.182], ["N", 0.6667, 0.8333, 0.182], ["N", 0.5, 0.0, 0.182], ["N", 0.6667, 0.3333, 0.182], ["N", 0.8333, 0.6667, 0.182], ["N", 0.8333, 0.1667, 0.182], ["Ga", 0.0, 0.5, 0.2243], ["Ga", 0.1667, 0.8333, 0.2243], ["Ga", 0.0, 0.0, 0.2243], ["Ga", 0.1667, 0.3333, 0.2243], ["Ga", 0.3333, 0.6667, 0.2243], ["Ga", 0.3333, 0.1667, 0.2243], ["Ga", 0.5, 0.5, 0.2243], ["Ga", 0.6667, 0.8333, 0.2243], ["Ga", 0.5, 0.0, 0.2243], ["Ga", 0.6667, 0.3333, 0.2243], ["Ga", 0.8333, 0.6667, 0.2243], ["Ga", 0.8333, 0.1667, 0.2243], ["N", 0.1667, 0.6667, 0.2381], ["N", 0.3333, 1.0, 0.2381], ["N", 0.1667, 0.1667, 0.2381], ["N", 0.3333, 0.5, 0.2381], ["N", 0.5, 0.8333, 0.2381], ["N", 0.5, 0.3333, 0.2381], ["N", 0.6667, 0.6667, 0.2381], ["N", 0.8333, 1.0, 0.2381], ["N", 0.6667, 0.1667, 0.2381], ["N", 0.8333, 0.5, 0.2381], ["N", 0.0, 0.8333, 0.2381], ["N", 1.0, 0.3333, 0.2381], ["H", 0.3333, 1.0, 0.2601], ["H", 0.1667, 0.1667, 0.2601], ["H", 0.3333, 0.5, 0.2601], ["H", 0.5, 0.8333, 0.2601], ["H", 0.6667, 0.6667, 0.2601], ["H", 0.6667, 0.1667, 0.2601], ["H", 0.8333, 0.5, 0.2601], ["H", 0.0, 0.8333, 0.2601], ["H", 1.0, 0.3333, 0.2601], ["Ga", 0.1476, 0.8664, 0.8884], ["Ga", 0.446, 0.6196, 0.8327], ["Ga", 0.3405, 0.1385, 0.7571], ["O", 0.9075, 0.5389, 0.8584], ["N", 0.9189, 0.8219, 0.7411], ["O", 0.7536, 0.3566, 0.7901], ["O", 0.3492, 0.3043, 0.7446], ["O", 0.8327, 0.9978, 0.8578], ["O", 0.416, 0.5348, 0.8687], ["O", 0.9859, 0.7242, 0.9053], ["N", 0.8296, 0.1825, 0.961], ["O", 0.6829, 0.8099, 0.6441], ["O", 0.0677, 0.3795, 0.7691], ["Ga", 0.3453, 0.6685, 0.7247], ["Ga", 0.84, 0.5086, 0.6618], ["Ga", 0.7598, 0.3722, 0.8731], ["Ga", 0.3444, 0.2999, 0.8167], ["O", 0.2974, 0.883, 0.9108], ["O", 0.7712, 0.0607, 0.7538], ["O", 0.8804, 0.3268, 0.7215], ["Ga", 0.9383, 0.1327, 0.7768], ["O", 0.0487, 0.5525, 0.8087], ["Ga", 0.1169, 0.4049, 0.8094], ["Y", 0.6714, 0.6454, 0.9321], ["Ga", 0.4985, 0.8241, 0.9452], ["O", 0.8407, 0.6753, 0.9599], ["O", 0.4988, 0.798, 0.9051], ["O", 0.0524, 0.2115, 0.8851], ["Ga", 0.866, 0.1639, 0.8785], ["O", 0.5061, 0.1506, 0.7446], ["O", 0.9973, 0.0324, 0.9565], ["O", 0.7639, 0.0205, 0.9068], ["O", 0.1716, 0.3221, 0.9608], ["N", 0.6756, 0.3322, 0.648], ["Ga", 0.4709, 0.3961, 0.8776], ["Ga", 0.2136, 0.0164, 0.6709], ["Ga", 0.337, 0.8421, 0.664], ["Y", 0.1829, 0.5063, 0.6716], ["O", 0.4121, 0.0028, 0.8415], ["O", 0.4958, 0.5009, 0.8101], ["O", 0.1973, 0.9922, 0.7392], ["Ga", 0.5006, 0.3255, 0.9452], ["N", 0.3595, 0.6532, 0.959], ["O", 0.6778, 0.8486, 0.9576], ["O", 0.1762, 0.8288, 0.7973], ["O", 0.9874, 0.9911, 0.6435], ["Ga", 0.8934, 0.5446, 0.7912], ["O", 0.9389, 0.2262, 0.8101], ["O", 0.349, 0.6885, 0.6454], ["O", 0.5127, 0.494, 0.6445], ["O", 0.9723, 0.509, 0.9578], ["Ga", 0.0433, 0.0134, 0.7216], ["Ga", 0.786, 0.6685, 0.7202], ["O", 0.3445, 0.9799, 0.6911], ["N", 0.4978, 0.8551, 0.7267], ["O", 0.2337, 0.705, 0.6943], ["O", 0.3479, 0.1747, 0.6456], ["O", 0.8229, 0.3182, 0.9043], ["O", 0.1544, 0.8289, 0.9616], ["O", 0.5352, 0.3654, 0.6988], ["O", 0.6322, 0.5348, 0.744], ["O", 0.2022, 0.6632, 0.7507], ["Ga", 0.2082, 0.3459, 0.7539], ["O", 0.575, 0.4244, 0.9117], ["O", 0.9058, 0.0643, 0.6972], ["O", 0.2949, 0.3479, 0.9142], ["O", 0.6724, 0.0446, 0.8067], ["O", 0.831, 0.1625, 0.646], ["Y", 0.7019, 0.3575, 0.7325], ["Ga", 0.7555, 0.9459, 0.8224], ["Ga", 0.7766, 0.2357, 0.8128], ["Ga", 0.3177, 0.9774, 0.9448], ["O", 0.2076, 0.7367, 0.866], ["O", 0.7206, 0.7249, 0.6902], ["Ga", 0.0817, 0.5744, 0.8489], ["Y", 0.1018, 0.7765, 0.7264], ["Ga", 0.4983, 0.9235, 0.8244], ["O", 0.1656, 0.1368, 0.6902], ["O", 0.8493, 0.666, 0.6434], ["O", 0.6568, 0.772, 0.7775], ["N", 0.3082, 0.2677, 0.8564], ["Ga", 0.2809, 0.4834, 0.9391], ["O", 0.2135, 0.5357, 0.9058], ["O", 0.506, 0.4853, 0.9615], ["O", 0.1372, 0.3141, 0.6466], ["O", 0.2027, 0.8712, 0.6445], ["O", 0.1604, 0.0413, 0.9071], ["O", 0.2926, 0.5954, 0.8116], ["O", 0.121, 0.9441, 0.8534], ["Ga", 0.5068, 0.3315, 0.6604], ["O", 0.3289, 0.1412, 0.798], ["O", 0.7697, 0.2309, 0.8533], ["Ga", 0.8701, 0.8232, 0.6642], ["Ga", 0.5935, 0.8942, 0.7617], ["O", 0.6621, 0.3303, 0.9603], ["Ga", 0.4558, 0.4522, 0.7191], ["Ga", 0.5618, 0.659, 0.6663], ["O", 0.0611, 0.1531, 0.7483], ["Ga", 0.8347, 0.0377, 0.9436], ["N", 0.3352, 0.1548, 0.9564], ["Ga", 0.4812, 0.0115, 0.7181], ["Ga", 0.1791, 0.1714, 0.9375], ["O", 0.0304, 0.8671, 0.6887], ["Ga", 0.8154, 0.1379, 0.7167], ["O", 0.4731, 0.9687, 0.9602], ["Ga", 0.9985, 0.6819, 0.9428], ["O", 0.4419, 0.8503, 0.7875], ["Y", 0.8098, 0.6616, 0.8543], ["O", 0.1118, 0.4259, 0.8506], ["O", 0.8382, 0.5482, 0.7005], ["O", 0.9983, 0.5065, 0.6476], ["Ga", 0.1474, 0.114, 0.8719], ["O", 0.9002, 0.9684, 0.7986], ["O", 0.1717, 0.4514, 0.7173], ["Ga", 0.6642, 0.861, 0.8803], ["O", 0.4197, 0.568, 0.6932], ["Ga", 0.2489, 0.7145, 0.7895], ["Ga", 0.218, 0.3977, 0.8792], ["Ga", 0.6701, 0.1558, 0.659], ["Ga", 0.821, 0.3266, 0.9435], ["Ga", 0.8523, 0.8076, 0.7779], ["O", 0.8375, 0.6706, 0.8046], ["O", 0.3921, 0.5484, 0.7497], ["O", 0.2145, 0.3161, 0.7961], ["Ga", 0.5396, 0.581, 0.7737], ["O", 0.9289, 0.5586, 0.7517], ["N", 0.5752, 0.8116, 0.8411], ["Ga", 0.2573, 0.9746, 0.8219], ["O", 0.6564, 0.1342, 0.6991], ["O", 0.643, 0.4373, 0.8591], ["Ga", 0.0372, 0.4707, 0.7403], ["Ga", 0.0283, 0.1484, 0.6666], ["O", 0.7176, 0.7289, 0.8885], ["O", 0.5106, 0.9939, 0.645], ["Ga", 0.3095, 0.7245, 0.8965]]}, "structure_after_r2scan": {"lattice_angstrom": [[9.567, 5.524, 0.0], [-9.567, 5.524, 0.0], [0.0, 0.0, 46.325]], "sites_fractional": [["Ga", 0.9991, 0.5008, 0.6075], ["Ga", 0.1683, 0.8377, 0.6056], ["Ga", 0.9959, 0.9984, 0.6039], ["Ga", 0.1621, 0.3298, 0.607], ["Ga", 0.3348, 0.6712, 0.6056], ["Ga", 0.3337, 0.1655, 0.6061], ["Ga", 0.5014, 0.5007, 0.6049], ["Ga", 0.6657, 0.8321, 0.6052], ["Ga", 0.4995, 0.9986, 0.6054], ["Ga", 0.6677, 0.3337, 0.6062], ["Ga", 0.8326, 0.6659, 0.6035], ["Ga", 0.8338, 0.1668, 0.6065], ["N", 0.1649, 0.6677, 0.5926], ["N", 0.3359, 0.0025, 0.5912], ["N", 0.1663, 0.1662, 0.5925], ["N", 0.3307, 0.499, 0.5933], ["N", 0.5005, 0.8339, 0.5912], ["N", 0.5, 0.3328, 0.5921], ["N", 0.6661, 0.6655, 0.5906], ["N", 0.8309, 0.0005, 0.5913], ["N", 0.6668, 0.1667, 0.5923], ["N", 0.8338, 0.4987, 0.5918], ["N", 0.0008, 0.8343, 0.5914], ["N", 0.9992, 0.3349, 0.5924], ["Ga", 0.166, 0.6665, 0.5502], ["Ga", 0.334, 0.0006, 0.5495], ["Ga", 0.1672, 0.1672, 0.5499], ["Ga", 0.3326, 0.4997, 0.5503], ["Ga", 0.5002, 0.8336, 0.5495], ["Ga", 0.5002, 0.333, 0.5499], ["Ga", 0.6665, 0.6666, 0.5491], ["Ga", 0.8325, 0.0003, 0.5495], ["Ga", 0.6668, 0.1666, 0.55], ["Ga", 0.8337, 0.4993, 0.5497], ["Ga", 0.0006, 0.8336, 0.5493], ["Ga", 0.9998, 0.3338, 0.5502], ["N", 0.0, 0.5, 0.5358], ["N", 0.1667, 0.8333, 0.5358], ["N", 0.0, 0.0, 0.5358], ["N", 0.1667, 0.3333, 0.5358], ["N", 0.3333, 0.6667, 0.5358], ["N", 0.3333, 0.1667, 0.5358], ["N", 0.5, 0.5, 0.5358], ["N", 0.6667, 0.8333, 0.5358], ["N", 0.5, 0.0, 0.5358], ["N", 0.6667, 0.3333, 0.5358], ["N", 0.8333, 0.6667, 0.5358], ["N", 0.8333, 0.1667, 0.5358], ["Ga", 0.0, 0.5, 0.4935], ["Ga", 0.1667, 0.8333, 0.4935], ["Ga", 0.0, 0.0, 0.4935], ["Ga", 0.1667, 0.3333, 0.4935], ["Ga", 0.3333, 0.6667, 0.4935], ["Ga", 0.3333, 0.1667, 0.4935], ["Ga", 0.5, 0.5, 0.4935], ["Ga", 0.6667, 0.8333, 0.4935], ["Ga", 0.5, 0.0, 0.4935], ["Ga", 0.6667, 0.3333, 0.4935], ["Ga", 0.8333, 0.6667, 0.4935], ["Ga", 0.8333, 0.1667, 0.4935], ["N", 0.1667, 0.6667, 0.4797], ["N", 0.3333, 1.0, 0.4797], ["N", 0.1667, 0.1667, 0.4797], ["N", 0.3333, 0.5, 0.4797], ["N", 0.5, 0.8333, 0.4797], ["N", 0.5, 0.3333, 0.4797], ["N", 0.6667, 0.6667, 0.4797], ["N", 0.8333, 1.0, 0.4797], ["N", 0.6667, 0.1667, 0.4797], ["N", 0.8333, 0.5, 0.4797], ["N", 0.0, 0.8333, 0.4797], ["N", 1.0, 0.3333, 0.4797], ["Ga", 0.1667, 0.6667, 0.4375], ["Ga", 0.3333, 1.0, 0.4375], ["Ga", 0.1667, 0.1667, 0.4375], ["Ga", 0.3333, 0.5, 0.4375], ["Ga", 0.5, 0.8333, 0.4375], ["Ga", 0.5, 0.3333, 0.4375], ["Ga", 0.6667, 0.6667, 0.4375], ["Ga", 0.8333, 1.0, 0.4375], ["Ga", 0.6667, 0.1667, 0.4375], ["Ga", 0.8333, 0.5, 0.4375], ["Ga", 0.0, 0.8333, 0.4375], ["Ga", 1.0, 0.3333, 0.4375], ["N", 0.0, 0.5, 0.4237], ["N", 0.1667, 0.8333, 0.4237], ["N", 0.0, 0.0, 0.4237], ["N", 0.1667, 0.3333, 0.4237], ["N", 0.3333, 0.6667, 0.4237], ["N", 0.3333, 0.1667, 0.4237], ["N", 0.5, 0.5, 0.4237], ["N", 0.6667, 0.8333, 0.4237], ["N", 0.5, 0.0, 0.4237], ["N", 0.6667, 0.3333, 0.4237], ["N", 0.8333, 0.6667, 0.4237], ["N", 0.8333, 0.1667, 0.4237], ["Ga", 0.0, 0.5, 0.3814], ["Ga", 0.1667, 0.8333, 0.3814], ["Ga", 0.0, 0.0, 0.3814], ["Ga", 0.1667, 0.3333, 0.3814], ["Ga", 0.3333, 0.6667, 0.3814], ["Ga", 0.3333, 0.1667, 0.3814], ["Ga", 0.5, 0.5, 0.3814], ["Ga", 0.6667, 0.8333, 0.3814], ["Ga", 0.5, 0.0, 0.3814], ["Ga", 0.6667, 0.3333, 0.3814], ["Ga", 0.8333, 0.6667, 0.3814], ["Ga", 0.8333, 0.1667, 0.3814], ["N", 0.1667, 0.6667, 0.3676], ["N", 0.3333, 1.0, 0.3676], ["N", 0.1667, 0.1667, 0.3676], ["N", 0.3333, 0.5, 0.3676], ["N", 0.5, 0.8333, 0.3676], ["N", 0.5, 0.3333, 0.3676], ["N", 0.6667, 0.6667, 0.3676], ["N", 0.8333, 1.0, 0.3676], ["N", 0.6667, 0.1667, 0.3676], ["N", 0.8333, 0.5, 0.3676], ["N", 0.0, 0.8333, 0.3676], ["N", 1.0, 0.3333, 0.3676], ["H", 0.3333, 1.0, 0.3456], ["H", 0.1667, 0.1667, 0.3456], ["H", 0.3333, 0.5, 0.3456], ["H", 0.5, 0.8333, 0.3456], ["H", 0.6667, 0.6667, 0.3456], ["H", 0.6667, 0.1667, 0.3456], ["H", 0.8333, 0.5, 0.3456], ["H", 0.0, 0.8333, 0.3456], ["H", 1.0, 0.3333, 0.3456], ["Ga", 0.9992, 0.5005, 0.9996], ["Ga", 0.1663, 0.8329, 0.0034], ["Ga", 0.9979, 0.0014, 0.9984], ["Ga", 0.1669, 0.331, 0.9991], ["Ga", 0.334, 0.661, 0.9987], ["Ga", 0.3339, 0.1662, 0.9985], ["Ga", 0.5028, 0.5021, 0.999], ["Ga", 0.669, 0.8352, 0.9996], ["Ga", 0.5018, 0.9993, 0.0007], ["Ga", 0.6647, 0.3321, 0.0007], ["Ga", 0.8332, 0.6667, 0.0024], ["Ga", 0.8343, 0.1705, 0.9999], ["N", 0.1675, 0.6644, 0.0137], ["N", 0.3355, 0.0017, 0.0139], ["N", 0.1667, 0.1641, 0.0129], ["N", 0.3342, 0.4956, 0.0137], ["N", 0.5011, 0.832, 0.0135], ["N", 0.4981, 0.3328, 0.0134], ["N", 0.6664, 0.669, 0.0137], ["N", 0.8334, 0.0011, 0.0135], ["N", 0.6648, 0.1661, 0.0145], ["N", 0.8324, 0.4984, 0.0146], ["N", 0.0, 0.8373, 0.0145], ["N", 0.0041, 0.3373, 0.0136], ["Ga", 0.1668, 0.6653, 0.0559], ["Ga", 0.3345, 0.0014, 0.0561], ["Ga", 0.1667, 0.1663, 0.0553], ["Ga", 0.3333, 0.4991, 0.0556], ["Ga", 0.5002, 0.833, 0.0557], ["Ga", 0.4994, 0.3333, 0.0556], ["Ga", 0.6658, 0.667, 0.056], ["Ga", 0.8334, 0.0, 0.0557], ["Ga", 0.6665, 0.1665, 0.0562], ["Ga", 0.8334, 0.4993, 0.0563], ["Ga", 0.9998, 0.8349, 0.0564], ["Ga", 0.0011, 0.3342, 0.0557], ["N", 0.0, 0.5, 0.0699], ["N", 0.1667, 0.8333, 0.0699], ["N", 0.0, 0.0, 0.0699], ["N", 0.1667, 0.3333, 0.0699], ["N", 0.3333, 0.6667, 0.0699], ["N", 0.3333, 0.1667, 0.0699], ["N", 0.5, 0.5, 0.0699], ["N", 0.6667, 0.8333, 0.0699], ["N", 0.5, 0.0, 0.0699], ["N", 0.6667, 0.3333, 0.0699], ["N", 0.8333, 0.6667, 0.0699], ["N", 0.8333, 0.1667, 0.0699], ["Ga", 0.0, 0.5, 0.1121], ["Ga", 0.1667, 0.8333, 0.1121], ["Ga", 0.0, 0.0, 0.1121], ["Ga", 0.1667, 0.3333, 0.1121], ["Ga", 0.3333, 0.6667, 0.1121], ["Ga", 0.3333, 0.1667, 0.1121], ["Ga", 0.5, 0.5, 0.1121], ["Ga", 0.6667, 0.8333, 0.1121], ["Ga", 0.5, 0.0, 0.1121], ["Ga", 0.6667, 0.3333, 0.1121], ["Ga", 0.8333, 0.6667, 0.1121], ["Ga", 0.8333, 0.1667, 0.1121], ["N", 0.1667, 0.6667, 0.1259], ["N", 0.3333, 1.0, 0.1259], ["N", 0.1667, 0.1667, 0.1259], ["N", 0.3333, 0.5, 0.1259], ["N", 0.5, 0.8333, 0.1259], ["N", 0.5, 0.3333, 0.1259], ["N", 0.6667, 0.6667, 0.1259], ["N", 0.8333, 1.0, 0.1259], ["N", 0.6667, 0.1667, 0.1259], ["N", 0.8333, 0.5, 0.1259], ["N", 0.0, 0.8333, 0.1259], ["N", 1.0, 0.3333, 0.1259], ["Ga", 0.1667, 0.6667, 0.1682], ["Ga", 0.3333, 1.0, 0.1682], ["Ga", 0.1667, 0.1667, 0.1682], ["Ga", 0.3333, 0.5, 0.1682], ["Ga", 0.5, 0.8333, 0.1682], ["Ga", 0.5, 0.3333, 0.1682], ["Ga", 0.6667, 0.6667, 0.1682], ["Ga", 0.8333, 1.0, 0.1682], ["Ga", 0.6667, 0.1667, 0.1682], ["Ga", 0.8333, 0.5, 0.1682], ["Ga", 0.0, 0.8333, 0.1682], ["Ga", 1.0, 0.3333, 0.1682], ["N", 0.0, 0.5, 0.182], ["N", 0.1667, 0.8333, 0.182], ["N", 0.0, 0.0, 0.182], ["N", 0.1667, 0.3333, 0.182], ["N", 0.3333, 0.6667, 0.182], ["N", 0.3333, 0.1667, 0.182], ["N", 0.5, 0.5, 0.182], ["N", 0.6667, 0.8333, 0.182], ["N", 0.5, 0.0, 0.182], ["N", 0.6667, 0.3333, 0.182], ["N", 0.8333, 0.6667, 0.182], ["N", 0.8333, 0.1667, 0.182], ["Ga", 0.0, 0.5, 0.2243], ["Ga", 0.1667, 0.8333, 0.2243], ["Ga", 0.0, 0.0, 0.2243], ["Ga", 0.1667, 0.3333, 0.2243], ["Ga", 0.3333, 0.6667, 0.2243], ["Ga", 0.3333, 0.1667, 0.2243], ["Ga", 0.5, 0.5, 0.2243], ["Ga", 0.6667, 0.8333, 0.2243], ["Ga", 0.5, 0.0, 0.2243], ["Ga", 0.6667, 0.3333, 0.2243], ["Ga", 0.8333, 0.6667, 0.2243], ["Ga", 0.8333, 0.1667, 0.2243], ["N", 0.1667, 0.6667, 0.2381], ["N", 0.3333, 1.0, 0.2381], ["N", 0.1667, 0.1667, 0.2381], ["N", 0.3333, 0.5, 0.2381], ["N", 0.5, 0.8333, 0.2381], ["N", 0.5, 0.3333, 0.2381], ["N", 0.6667, 0.6667, 0.2381], ["N", 0.8333, 1.0, 0.2381], ["N", 0.6667, 0.1667, 0.2381], ["N", 0.8333, 0.5, 0.2381], ["N", 0.0, 0.8333, 0.2381], ["N", 1.0, 0.3333, 0.2381], ["H", 0.3333, 1.0, 0.2601], ["H", 0.1667, 0.1667, 0.2601], ["H", 0.3333, 0.5, 0.2601], ["H", 0.5, 0.8333, 0.2601], ["H", 0.6667, 0.6667, 0.2601], ["H", 0.6667, 0.1667, 0.2601], ["H", 0.8333, 0.5, 0.2601], ["H", 0.0, 0.8333, 0.2601], ["H", 1.0, 0.3333, 0.2601], ["Ga", 0.1167, 0.8702, 0.89], ["Ga", 0.4413, 0.6475, 0.8327], ["Ga", 0.3368, 0.1574, 0.7598], ["O", 0.844, 0.5401, 0.8603], ["N", 0.9208, 0.8442, 0.7407], ["O", 0.7443, 0.3755, 0.79], ["O", 0.3464, 0.3232, 0.7473], ["O", 0.8934, 0.0642, 0.8581], ["O", 0.4009, 0.5422, 0.866], ["O", 0.9628, 0.7295, 0.9112], ["N", 0.8327, 0.1839, 0.9605], ["O", 0.6735, 0.8092, 0.6437], ["O", 0.0737, 0.4156, 0.7707], ["Ga", 0.3453, 0.6863, 0.7254], ["Ga", 0.8352, 0.5086, 0.6626], ["Ga", 0.7107, 0.371, 0.879], ["Ga", 0.285, 0.2734, 0.8205], ["O", 0.276, 0.8886, 0.911], ["O", 0.7638, 0.0842, 0.7551], ["O", 0.8777, 0.3443, 0.7233], ["Ga", 0.9287, 0.1558, 0.7778], ["O", 0.0211, 0.5634, 0.8125], ["Ga", 0.1067, 0.4375, 0.8111], ["Y", 0.7194, 0.6439, 0.9265], ["Ga", 0.4972, 0.8207, 0.9453], ["O", 0.8519, 0.6821, 0.9634], ["O", 0.4776, 0.8062, 0.905], ["O", 0.0403, 0.244, 0.8964], ["Ga", 0.8592, 0.1968, 0.8833], ["O", 0.4987, 0.1628, 0.7466], ["O", 0.9922, 0.0312, 0.958], ["O", 0.7548, 0.0184, 0.9054], ["O", 0.1864, 0.3242, 0.959], ["N", 0.6713, 0.3329, 0.6484], ["Ga", 0.4208, 0.384, 0.878], ["Ga", 0.2051, 0.02, 0.6716], ["Ga", 0.3318, 0.8471, 0.6648], ["Y", 0.183, 0.5109, 0.6726], ["O", 0.3898, 0.9895, 0.8433], ["O", 0.5245, 0.5609, 0.8116], ["O", 0.1944, 0.0195, 0.7402], ["Ga", 0.5009, 0.3349, 0.9421], ["N", 0.3584, 0.6519, 0.9591], ["O", 0.6784, 0.8533, 0.9571], ["O", 0.1697, 0.8433, 0.7957], ["O", 0.9789, 0.9913, 0.644], ["Ga", 0.8867, 0.5646, 0.7899], ["O", 0.9349, 0.2553, 0.8101], ["O", 0.3399, 0.6912, 0.6453], ["O", 0.5116, 0.4952, 0.6451], ["O", 0.974, 0.5091, 0.9588], ["Ga", 0.0397, 0.0391, 0.7241], ["Ga", 0.79, 0.6822, 0.721], ["O", 0.334, 0.9841, 0.6926], ["N", 0.4955, 0.8733, 0.7269], ["O", 0.2336, 0.7124, 0.6947], ["O", 0.3434, 0.1772, 0.6465], ["O", 0.8161, 0.324, 0.9054], ["O", 0.1622, 0.8337, 0.9634], ["O", 0.5218, 0.364, 0.7001], ["O", 0.6307, 0.5496, 0.744], ["O", 0.2062, 0.6866, 0.7514], ["Ga", 0.2094, 0.3746, 0.756], ["O", 0.6211, 0.4236, 0.9099], ["O", 0.8994, 0.0803, 0.6993], ["O", 0.3512, 0.3659, 0.9161], ["O", 0.68, 0.0708, 0.8105], ["O", 0.8279, 0.1622, 0.6466], ["Y", 0.6949, 0.3685, 0.7338], ["Ga", 0.7778, 0.9875, 0.8273], ["Ga", 0.7713, 0.2637, 0.8157], ["Ga", 0.3222, 0.9813, 0.9455], ["O", 0.1583, 0.7259, 0.8708], ["O", 0.7233, 0.7341, 0.6902], ["Ga", 0.021, 0.5728, 0.8527], ["Y", 0.1113, 0.8057, 0.7281], ["Ga", 0.5066, 0.9474, 0.826], ["O", 0.1483, 0.1361, 0.6901], ["O", 0.8447, 0.6641, 0.6432], ["O", 0.6623, 0.7974, 0.7739], ["N", 0.2409, 0.2696, 0.8589], ["Ga", 0.2978, 0.4885, 0.9378], ["O", 0.2193, 0.5393, 0.9065], ["O", 0.5354, 0.5036, 0.9594], ["O", 0.1305, 0.3161, 0.647], ["O", 0.2018, 0.8775, 0.6443], ["O", 0.1223, 0.0428, 0.9063], ["O", 0.282, 0.6253, 0.8151], ["O", 0.1071, 0.9523, 0.8544], ["Ga", 0.5033, 0.3329, 0.6615], ["O", 0.3061, 0.1429, 0.8009], ["O", 0.7493, 0.2473, 0.8558], ["Ga", 0.8751, 0.8213, 0.6647], ["Ga", 0.5933, 0.9135, 0.7615], ["O", 0.6583, 0.3261, 0.9607], ["Ga", 0.4544, 0.463, 0.7202], ["Ga", 0.5633, 0.6617, 0.6669], ["O", 0.0581, 0.1804, 0.7505], ["Ga", 0.8304, 0.036, 0.9428], ["N", 0.3361, 0.157, 0.9554], ["Ga", 0.4757, 0.0278, 0.7191], ["Ga", 0.1702, 0.1617, 0.9386], ["O", 0.0317, 0.8608, 0.6878], ["Ga", 0.8108, 0.1567, 0.718], ["O", 0.474, 0.968, 0.9601], ["Ga", 0.0065, 0.6864, 0.9463], ["O", 0.4508, 0.8712, 0.789], ["Y", 0.7021, 0.6112, 0.844], ["O", 0.0736, 0.4366, 0.8523], ["O", 0.8208, 0.5479, 0.7006], ["O", 0.994, 0.5061, 0.6483], ["Ga", 0.0752, 0.1043, 0.8723], ["O", 0.9003, 0.9935, 0.799], ["O", 0.1694, 0.4658, 0.7187], ["Ga", 0.6401, 0.8548, 0.8833], ["O", 0.4202, 0.5762, 0.6938], ["Ga", 0.2577, 0.7441, 0.7896], ["Ga", 0.1853, 0.4056, 0.8769], ["Ga", 0.667, 0.1592, 0.6598], ["Ga", 0.8183, 0.328, 0.9447], ["Ga", 0.852, 0.8344, 0.7776], ["O", 0.8238, 0.685, 0.8019], ["O", 0.3925, 0.5697, 0.7507], ["O", 0.2258, 0.3631, 0.7983], ["Ga", 0.5455, 0.6076, 0.7734], ["O", 0.9305, 0.5831, 0.751], ["N", 0.5915, 0.8411, 0.843], ["Ga", 0.2351, 0.9692, 0.8249], ["O", 0.6518, 0.1516, 0.7001], ["O", 0.5647, 0.3888, 0.8566], ["Ga", 0.0363, 0.4931, 0.7405], ["Ga", 0.0092, 0.149, 0.6663], ["O", 0.7025, 0.7273, 0.8851], ["O", 0.5071, 0.9975, 0.6459], ["Ga", 0.2851, 0.7283, 0.8975]]}, "definitions": "The barrier for holes is the channel's valence edge less the insulator's, and that for electrons is the insulator's conduction edge less the channel's. By our own rule, the glass's valence edge passes over one filled level for every 20 anions, which in oxides usually puts it 0.2 to 0.7 eV under the highest, and with nitrogen can put it further. Its conduction edge passes over up to as many empty levels that are spread over fewer than ten atoms.", "run_times": ["r²SCAN and HSE06 on the channel's crystal (4 atoms): 11 s on 16 vCPUs (Intel Xeon).", "melt, quench and vibrations of the glass with PET-MAD, 6 runs (119 atoms): 2,063 to 3,114 s each on 4 vCPUs (AMD EPYC).", "r²SCAN relaxation of the glass in the DFT code, 6 runs (119 atoms): 244 to 648 s each on 16 vCPUs (Intel Xeon).", "levels of the glass in the DFT code, once with HSE06 and twice with dielectric-dependent PBE0, 6 runs (119 atoms): 579 to 1,473 s each on 16 vCPUs (Intel Xeon).", "melt and quench of the insulator on the channel with PET-MAD, 10 runs (303 atoms): 1,064 to 2,178 s each on 16 vCPUs (AMD EPYC).", "r²SCAN relaxation of the stack in the DFT code, 10 runs (393 atoms): 365 to 1,041 s each on 16 vCPUs (Intel Xeon)."]}